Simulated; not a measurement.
{"step": "Al(CH3CH(CH2)CH3)2(Cp)* → Al(CH3CH(CH2)CH3)(Cp)* + CH3CH(CH2)CH3*", "abbreviations": {"CH3CH(CH2)CH3": "isobutyl, C4H9", "Cp": "cyclopentadienyl, C5H5"}, "face": "NiAl(110)", "about": "Part of a network of reactions for the thermal atomic layer deposition of NiAl on itself. The slab was cut from the crystal at rev-vdW-DF2's lattice (a = 2.881 Å), and is 6.2 Å thick, with its lowest 50% of atoms held and Al and Ni outermost. In rev-vdW-DF2 it had the lowest surface energy of 8 endings of 5 low-index faces that aren't polar, each in its smallest cell, at chemical potentials midway between those of the film's equilibria with its two neighbouring solids. In rev-vdW-DF2's tests of this slab with Cl, CO and an adatom, a finer k-mesh than the energies' moved an energy of adsorption by up to 0.02 eV (1.2%), a wider cell (where the site was the same) by 0.01 eV (1.1%), and more held layers by 0.04 eV (2.9%), where the percentages are of those energies' mean size.", "method": "Plane-wave PAW DFT in our DFT code. rev-vdW-DF2 made the structures and vibrations, from starts that learned potentials proposed, and r²SCAN+rVV10, optB88-vdW and RPBE are single points on those structures. optB88-vdW is close kin to rev-vdW-DF2, so their agreement shows little, and RPBE has no dispersion, so it binds large fragments too weakly. A star marks what is adsorbed. Each fragment is alone in its cell on a clean face, where a film that grows is crowded and rough. Energies are electronic, with no zero-point energy unless they say so. The slab is Al56Ni56, with its lowest 56 atoms held, in a cell of 1.64 nm² by 27.5 Å, with a dipole correction. Its k-mesh is 2×2 shifted for structures and 3×3 for energies, which are extrapolated from a Gaussian smearing of 0.2 eV. Each energy had a search for lower electronic states. rev-vdW-DF2's also tested for a magnet, and the other methods have spin only where it found one. Wavenumbers are with the slab held still, so by the reduced mass the stretch of a bond to one of its atoms is too low, by up to about half where that atom is much the lighter. Reactants and products are each at their lowest found, and apart, from runs that aren't among those timed here. Free molecules and solids were relaxed in rev-vdW-DF2 too, in cells and meshes of their own, and each method has one cutoff for them and the slab. Atoms count as bonded within 1.22 times the sum of their covalent radii plus 0.1 Å, and hollows of different stacking aren't told apart.", "search": "The learned potential PET-MAD began 18 scans and 40 guesses with the bonds half made, and refined the lowest, which it also tried at 24 other places. Another learned potential climbed from 32 copies of the lowest tops. DFT tried 3 of the lowest paths, and a lower one may exist. Moves between sites and conformers are taken to be faster than the step. One calculator jumped between all these structures, which is the likely cause of any warning on its trajectory's energy.", "known_errors": ["Against 15 barriers of small molecules on Ru, Rh, Ir and NiAl, derived from measurements (three are those of functionals that match molecular beams, one of them RPBE), the mean absolute error was 0.41 eV (46% of the mean size) in rev-vdW-DF2, 0.50 (55%) in r²SCAN+rVV10, 0.35 (39%) in optB88-vdW and 0.16 (18%) in RPBE. On average rev-vdW-DF2 put the 7 from the gas 0.56 eV (77%) too low, the 5 splittings on the surface 0.29 eV (31%) too low and the 3 recombinations 0.28 eV (22%) too high. In rev-vdW-DF2, 29 differences between them of over 0.2 eV (0.87 on average) were 58% off, and 86% had the right sign. So rev-vdW-DF2 missed our pass mark (0.2 eV and 25%, with differences under 50% off and 85% right in sign). RPBE met it. Trends between faces are barely tested. No measured case had a halogen, a precursor or a large ligand, or was on Mo or a silicide.", "In all 26 whole reactions that were checked against tabulated enthalpies (of metal halides, carbonyls and RuO₄), all four methods put the way from the gaseous precursor to the film too far uphill, by a mean 1.6 to 1.9 eV a molecule (47% to 57% of the mean size). Their spread doesn't show this error, and how it's shared among the steps is unknown.", "A random 162 steps were searched again on PET-MAD alone, about three times as hard and from another seed. In rev-vdW-DF2 its top was over 0.1 eV lower (about 14% of a typical barrier) in 24, and that much higher in 11. Only 10 of the lower ones were converged saddles that lead to the products, and those were at most 0.5 eV lower.", "As a test of the program alone, VASP made r²SCAN+rVV10 single points on the same structures for 1099 steps of smaller fragments without spin. Its barriers differed from our DFT code's by a mean 0.004 eV (0.6% of their mean size), and by at most 0.03."], "outcome": "The top is a saddle that was converged on DFT's forces, with a negative curvature along its mode. DFT relaxations from its two sides gave the structures before and after it. Those could stop at 0.05 eV/Å, so either may be a shelf and no true minimum.", "top_above_the_reactants_eV": {"rev-vdW-DF2": 0.09, "r²SCAN+rVV10": 0.13, "optB88-vdW": 0.06, "RPBE": 0.17, "range": "0.11 eV, 98% of their mean size (0.07 eV without RPBE)"}, "top_above_the_free_molecule_eV": {"rev-vdW-DF2": -1.05, "r²SCAN+rVV10": -1.17, "optB88-vdW": -1.15, "RPBE": 1.05, "range": "2.22 eV, 201% of their mean size (0.12 eV without RPBE)", "signs": "differ, but only by RPBE's"}, "reaction_energy_eV": {"rev-vdW-DF2": -0.2, "r²SCAN+rVV10": -0.25, "optB88-vdW": -0.14, "RPBE": -0.36, "range": "0.22 eV, 93% of their mean size (0.11 eV without RPBE)", "signs": "agree"}, "rates": {"about": "By transition-state theory, at kT/h over the highest in free energy of the top and the two sides, with no tunnelling, diffusion or count of equivalent paths. Where two fragments meet, a constant is per site, and is to be multiplied by both coverages. The adsorbate's atoms vibrate harmonically on a rigid slab, with imaginary modes and those under 50 cm⁻¹ raised to that, which understates the entropy of what is loosely bound.", "°C": [200, 300, 400], "forward": {"rev-vdW-DF2_zero_point_change_to_the_top_eV": 0.01, "rev-vdW-DF2_prefactor_over_the_top_at_300_°C_per_s": "1.3e+12", "log10_rate_constant_per_s": {"rev-vdW-DF2": [11.1, 11.3, 11.4], "r²SCAN+rVV10": [10.6, 10.9, 11.1], "optB88-vdW": [11.4, 11.5, 11.6], "RPBE": [10.2, 10.5, 10.8], "range": [1.2, 1.0, 0.8], "range_without_RPBE": [0.8, 0.6, 0.5]}}, "backward": {"rev-vdW-DF2_zero_point_change_to_the_top_eV": 0.02, "rev-vdW-DF2_prefactor_over_the_top_at_300_°C_per_s": "2.4e+11", "log10_rate_constant_per_s": {"rev-vdW-DF2": [8.2, 8.8, 9.1], "r²SCAN+rVV10": [7.2, 8.0, 8.5], "optB88-vdW": [9.1, 9.5, 9.7], "RPBE": [5.6, 6.6, 7.3], "range": [3.5, 2.9, 2.4], "range_without_RPBE": [1.9, 1.5, 1.2]}}, "from_the_gas": {"about": "Of an ideal gas that is trapped at every collision, and then either leaves or takes this step, on 15 sites a nm².", "collisions_per_site_and_s_at_10_Pa": [5600.0, 5100.0, 4700.0], "log10_chance_per_collision": {"rev-vdW-DF2": [0.0, 0.0, -0.1], "r²SCAN+rVV10": [0.0, 0.0, 0.0], "optB88-vdW": [0.0, 0.0, 0.0], "RPBE": [-18.4, -16.4, -14.9], "range": [18.4, 16.4, 14.9], "range_without_RPBE": [0.0, 0.0, 0.1]}}}, "in_rev-vdW-DF2": {"apart": {"Al(CH3CH(CH2)CH3)2(Cp)*": "Al to 1 Al and 1 Ni; C to 1 Ni; C to 1 Al", "Al(CH3CH(CH2)CH3)(Cp)*": "Al to 2 Al and 2 Ni", "CH3CH(CH2)CH3*": "C to 1 Al and 1 Ni"}, "along_the_path": {"before": {"eV_against_the_top_on_the_structures_mesh": -0.06, "parting_Al1–C15_Å": 2.05, "bonded": "Al to 2 Al and 1 Ni; C to 1 Al"}, "top": {"eV_against_the_top_on_the_structures_mesh": 0.0, "parting_Al1–C15_Å": 2.16, "bonded": "Al to 2 Al and 1 Ni; C to 1 Al"}, "after": {"eV_against_the_top_on_the_structures_mesh": -0.31, "parting_Al1–C15_Å": 3.83, "bonded": "Al to 2 Al and 2 Ni; C to 1 Al"}}, "at_the_top": {"bonds_to_the_slab_Å": {"Al1–Ni(s)": [2.47], "Al1–Al(s)": [2.77, 2.96], "C15–Al(s)": [2.5]}, "own_bonds_Å": {"Al1–C2": 2.02, "C2–C5": 1.54, "C5–C7": 1.53, "C5–C11": 1.53, "Al1–C15": 2.16, "C15–C18": 1.54, "C18–C20": 1.53, "C18–C24": 1.52, "C28–C30": 1.4, "C30–C32": 1.44, "C32–C34": 1.38, "Al1–C36": 2.17, "C28–C36": 1.44, "C34–C36": 1.45}, "bader_charge_e": -0.16, "bader_charges_e": {"Al1": 2.05, "C2": -0.66, "C5": 0.07, "C7": 0.01, "C11": 0.03, "C15": -0.75, "C18": 0.07, "C20": 0.02, "C24": 0.02, "C28": -0.07, "C30": -0.22, "C32": -0.09, "C34": -0.08, "C36": -0.44}, "work_function_eV": {"clean": 4.87, "with_it": 4.42}, "d_band_centre_of_the_bonded_atoms_when_clean_eV": -1.54, "largest_move_of_a_slab_atom_Å": 0.18, "wavenumbers_cm-1": "30 37 45 48 68 69 84 88 101 112 114 118 128 152 159 168 208 213 239 246 265 287 297 314 341 369 377 398 427 505 566 573 587 604 615 713 738 759 795 810 818 823 860 868 892 892 931 931 939 945 973 980 998 1002 1040 1045 1051 1057 1106 1135 1149 1152 1154 1175 1190 1231 1265 1292 1295 1299 1310 1342 1343 1359 1363 1366 1371 1384 1403 1423 1426 1432 1433 1442 1445 1448 1449 1459 2651 2812 2819 2869 2899 2903 2906 2912 2916 2928 2962 2977 2981 2982 2985 2988 2990 3026 3032 3081 3096 3127 3131", "structure_Å": "Al1 0.00 0.00 2.19; C2 1.76 0.04 3.17; H3 1.55 -0.50 4.12; H4 2.46 -0.64 2.64; C5 2.48 1.36 3.49; H6 2.29 2.09 2.67; C7 4.00 1.16 3.57; H8 4.41 0.73 2.64; H9 4.53 2.11 3.76; H10 4.25 0.47 4.39; C11 1.99 1.99 4.80; H12 0.91 2.13 4.83; H13 2.26 1.33 5.65; H14 2.47 2.96 4.98; C15 -0.82 -1.94 2.65; H16 -0.83 -1.46 3.65; H17 -1.89 -1.99 2.38; C18 -0.29 -3.36 2.91; H19 -0.31 -3.93 1.94; C20 -1.22 -4.12 3.86; H21 -2.25 -4.16 3.46; H22 -1.25 -3.64 4.85; H23 -0.88 -5.16 3.99; C24 1.16 -3.39 3.39; H25 1.26 -2.86 4.35; H26 1.83 -2.92 2.66; H27 1.49 -4.43 3.54; C28 -2.68 0.85 3.09; H29 -3.15 -0.13 3.21; C30 -3.29 1.99 2.57; H31 -4.35 2.09 2.33; C32 -2.35 3.08 2.67; H33 -2.55 4.12 2.40; C34 -1.17 2.60 3.20; H35 -0.27 3.18 3.41; C36 -1.32 1.17 3.45; H37 -0.83 0.69 4.30; Al(s) 1.93 -0.20 -0.05; Al(s) -0.44 -1.85 0.18; Ni(s) -0.42 0.63 -0.16"}}, "notes": ["Whatever has over nine atoms other than H is in a wider cell than the rest. Each energy is taken against its own cell's clean slab.", "In RPBE the reactant lies above the free molecule at this structure, so that method's rates here mean little.", "No barrier was sought between the gas and its adsorbed state."], "doubts": ["Some of these results are doubtful; see the notes after them."], "notes_on_the_results": {"doubts": ["On a rigid slab the saddle has no imaginary mode, so its lowest one is left out of the rates."]}, "run_times": ["a search for a fragment's poses with the learned potential PET-MAD (149 atoms): 1,976 s on 16 vCPUs (AMD EPYC).", "a search for a step's saddles with the learned potential PET-MAD (149 atoms): 1,928 s on 16 vCPUs (AMD EPYC).", "rev-vdW-DF2 search for a saddle and its ends in our DFT code, with the learned potential PET-MAD choosing the steps, 2 runs (149 atoms): 1,219 to 1,558 s each on 16 vCPUs (AMD EPYC).", "rev-vdW-DF2 relaxation of a slab in our DFT code (112 atoms): 39 s on 16 vCPUs (AMD EPYC).", "rev-vdW-DF2 single point on a slab in our DFT code, with a search for lower electronic states, 3 runs (112 to 149 atoms): 33 to 502 s each on 16 vCPUs (AMD EPYC).", "r²SCAN+rVV10 single point on a slab in our DFT code, with a search for lower electronic states, 2 runs (112 to 149 atoms): 213 to 427 s each on 16 vCPUs (AMD EPYC).", "optB88-vdW single point on a slab in our DFT code, with a search for lower electronic states, 2 runs (112 to 149 atoms): 73 to 155 s each on 16 vCPUs (AMD EPYC).", "RPBE single point on a slab in our DFT code, with a search for lower electronic states, 2 runs (112 to 149 atoms): 48 to 106 s each on 16 vCPUs (AMD EPYC).", "searches for saddles and their ends with a learned potential, and not DFT (149 atoms): 32 s on one shared H100.", "rev-vdW-DF2 force constants of an adsorbate by finite differences in our DFT code, 7 runs (149 atoms): 1,124 to 1,682 s each on 16 vCPUs (AMD EPYC)."]}